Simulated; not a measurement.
{"formula": "Mg2In2Se4S", "space_group": "P-3m1", "property": "phonon spectrum", "method": {"name": "harmonic phonons by finite displacements in r²SCAN+rVV10", "program": "The DFT code for the forces and phonopy 4.13 for the interpolation, with our own scripts for the force constants and sums", "known_error": "In our tests of r²SCAN on insulators without moments, the highest optical frequency at Γ, without any longitudinal shift, was typically 1.3% from the measured one (91 crystals) and the entropy at 298 K 1.2% (62), with nine in ten within about 6 and 4%, but one soft polar mode was 30% too low."}, "notes": ["The force constants are from frozen waves at 4 distinct wavevectors, on a superlattice that is at least 7 Å across.", "The LO–TO splitting is from Born charges and ε∞ found by perturbation theory with r²SCAN.", "The optical frequencies at Γ are without the shift of the longitudinal modes.", "The sums over the modes are given whether or not the crystal survives to each temperature, and leave out anharmonicity and thermal expansion.", "An instability between the calculated wavevectors could be missed, as could a weak one to a uniform strain.", "The Debye temperature is that of a Debye spectrum with the same mean frequency, and can lie far from the usual one, which rests on the sound waves.", "The dispersion's lines are in the reciprocal axes of the conventional cell, and run from Γ up to the wave that doubles the primitive cell. A point with * is interpolated, which is least sure for the lowest branches, and can make a real mode imaginary. At ζ = 0 the longitudinal modes have their shift for that direction. On a superlattice under 10 Å across, a low mode with * can be off by half or more, as one was in our test of HfVGe.", "The remaining notes are on the crystal's structure and ground state.", "The gap in r²SCAN+rVV10 is typically 20 to 30% too narrow, by our tests."], "caution": "Some of these results are doubtful; see the notes after them.", "values": {"has_imaginary_modes": null, "highest_frequency_cm-1": 323, "optical_frequencies_at_gamma_cm-1": [25, 25, 28, 28, 53, 53, 61, 104, 104, 147, 177, 177, 178, 178, 180, 204, 209, 209, 220, 220, 262, 267, 295, 313], "highest_longitudinal_frequency_at_gamma_cm-1": 323, "frequencies_at_zone_boundary_cm-1": {"A": [13, 13, 18, 18, 26, 30, 30, 53, 53, 53, 104, 104, 150, 177, 177, 178, 178, 178, 207, 209, 209, 220, 220, 267, 280, 313, 323], "M": [50, 54, 54, 62, 66, 68, 88, 88, 112, 116, 142, 176, 183, 185, 191, 197, 197, 199, 200, 205, 215, 217, 219, 243, 253, 260, 299], "L": [52, 53, 55, 62, 66, 66, 85, 91, 112, 115, 142, 177, 183, 185, 190, 195, 198, 199, 202, 204, 216, 217, 219, 243, 253, 260, 298]}, "dispersion_cm-1": {"(ζ, 0, 0)": {"ζ = 0": [0, 0, 0, 25, 25, 28, 28, 53, 53, 61, 104, 115, 147, 177, 178, 178, 180, 186, 204, 209, 220, 220, 262, 267, 278, 295, 313], "ζ = 1/4*": [33, 39, 40, 50, 52, 61, 71, 80, 95, 107, 123, 160, 161, 180, 181, 185, 192, 201, 209, 212, 219, 221, 243, 250, 259, 266, 305], "ζ = 1/2": [50, 54, 54, 62, 66, 68, 88, 88, 112, 116, 142, 176, 183, 185, 191, 197, 197, 199, 200, 205, 215, 217, 219, 243, 253, 260, 299]}, "(ζ, ζ, 0)": {"ζ = 0": [0, 0, 0, 25, 25, 28, 28, 53, 53, 61, 104, 115, 147, 177, 178, 178, 180, 186, 204, 209, 220, 220, 262, 267, 278, 295, 313], "ζ = 1/3*": [46, 46, 66, 66, 89, 100, 101, 101, 104, 112, 173, 173, 190, 190, 190, 190, 194, 195, 195, 199, 204, 229, 240, 240, 253, 253, 265], "ζ = 1/2": [50, 54, 54, 62, 66, 68, 88, 88, 112, 116, 142, 176, 183, 185, 191, 197, 197, 199, 200, 205, 215, 217, 219, 243, 253, 260, 299]}, "(0, 0, ζ)": {"ζ = 0": [0, 0, 0, 25, 25, 28, 28, 53, 53, 61, 104, 104, 147, 177, 177, 178, 178, 180, 206, 209, 209, 220, 220, 267, 280, 313, 323], "ζ = 1/4*": [8, 8, 17, 22, 22, 29, 29, 53, 53, 57, 104, 104, 149, 177, 177, 178, 178, 179, 207, 209, 209, 220, 220, 267, 280, 313, 323], "ζ = 1/2": [13, 13, 18, 18, 26, 30, 30, 53, 53, 53, 104, 104, 150, 177, 177, 178, 178, 178, 207, 209, 209, 220, 220, 267, 280, 313, 323]}}, "density_of_states": {"bin_width_cm-1": 20, "percent_of_modes": [0, 3, 11, 9, 8, 6, 1, 3, 7, 17, 13, 6, 9, 3, 2, 1, 0]}, "mean_frequency_cm-1": 158, "mean_frequency_by_element_cm-1": {"Mg": 206, "In": 128, "Se": 143, "S": 181}, "debye_temperature_of_the_mean_frequency_K": 303, "widest_gap_cm-1": 0, "zero_point_energy_meV_per_atom": 29.4, "vibrational_free_energy_meV_per_atom": {"50 K": 28, "100 K": 23, "200 K": 2, "298 K": -31, "600 K": -174, "1000 K": -424}, "vibrational_entropy_J_per_K_mol_atoms": {"50 K": 5.4, "100 K": 13.8, "200 K": 27.3, "298 K": 36.5, "600 K": 53.4, "1000 K": 66.0}, "isochoric_heat_capacity_J_per_K_mol_atoms": {"50 K": 8.3, "100 K": 16.3, "200 K": 22.0, "298 K": 23.5, "600 K": 24.6, "1000 K": 24.8}, "isochoric_specific_heat_at_298_K_J_per_g_K": 0.338, "mean_on_site_force_constant_N_per_m": {"Mg": 67, "In": 154, "Se": 120, "S": 66}, "rms_displacement_along_one_axis_at_298_K_Å": null, "rms_displacement_along_one_axis_at_0_K_Å": null, "rms_displacement_by_axis_at_298_K_Å": null}, "structure": {"cell": {"a": 3.977, "c": 16.321}, "sites": [["Mg", "2d", "1/3", "2/3", 0.0901], ["In", "2d", "1/3", "2/3", 0.6745], ["Se", "2d", "1/3", "2/3", 0.403], ["Se", "2d", "1/3", "2/3", 0.8271], ["S", "1a", 0, 0, 0]], "relaxed_in": "r²SCAN+rVV10", "starting_structure": "a calculated one, made by putting other elements into a structure from the Materials Project or the Crystallography Open Database and relaxing it with the learned potential PET-OMat"}, "ground_state": {"method": "r²SCAN+rVV10", "program": "dft", "energy_above_hull_meV_per_atom": 38, "magnetic_order": "none"}, "notes_on_the_results": {"notes": ["The zone's boundary is listed only where a wave doubles the cell. The softest mode there has 55% of its kinetic energy on Se, 26% on In and 12% on Mg, and moves the atoms mostly perpendicular to c.", "The spectrum has no gap wider than 6 cm⁻¹.", "A mode at Γ or on the zone's boundary is too soft, beside the calculation's noise, to be sure of its frequency or that it's real, so the displacements are unsettled and may be far off, and the sums at 50 to 200 K are less sure than the rest."]}, "run_times": {"this_property": ["r²SCAN+rVV10 single point (9 atoms, 128 k-points): 16 s on 4 vCPUs (AMD EPYC).", "r²SCAN+rVV10 single point, 35 runs: from 10 s (9 atoms, 128 k-points) to 23 s (18 atoms, 64 k-points) on 16 vCPUs (AMD EPYC), summing to 10 min.", "r²SCAN DFPT permittivity and Born charges with their ground state (9 atoms, 144 k-points, further k-points of its own for the field's response): 34 s on 16 vCPUs (AMD EPYC).", "phonopy, phonon spectrum and thermal properties from given force constants (9 atoms): 3 s on 4 vCPUs (AMD EPYC).", "phonopy, phonon density of states from given force constants (9 atoms): 3 s on 4 vCPUs (AMD EPYC).", "phonopy, phonon dispersion from given force constants (9 atoms): 2 s on 4 vCPUs (AMD EPYC).", "Together these used 2.9 vCPU-hours."]}}